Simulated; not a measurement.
{"property": "adsorption energy", "adsorbate": "SiHCl3", "adsorbate_name": "trichlorosilane", "adsorbate_formula": "HCl3Si", "surface": "α-cristobalite SiO₂(101) with 4.9 single silanols per nm²", "series": ["Adsorption of the chlorosilanes on α-cristobalite SiO₂(101) with 4.9 single silanols per nm², changing the number of Cl", "Adsorption of SiHCl3 on hydroxylated crystalline oxides, changing the oxide", "Adsorption of SiHCl3 on hydroxylated SiO₂, changing its form and face", "Adsorption of SiHCl3 on the metals, nitrides and oxides that meet in selective deposition, changing the surface", "Adsorption of SiHCl3 on α-cristobalite SiO₂(101), changing how the surface is ended"], "definition": "The energy of the slab with one adsorbate, less those of the relaxed clean slab and the free adsorbate, so that a negative one means binding. It has no zero-point, thermal or spin–orbit term.", "method": "Plane-wave PAW DFT, with a dipole correction and Gaussian smearing of 0.01 eV, extrapolated to none. r²SCAN+rVV10 relaxed the slabs at a cutoff of 570 eV with the Γ point. rev-vdW-DF2, RPBE-D3, HSE06-D3 and ωB97M-V are self-consistent single points on those structures, at 510 eV (570 for ωB97M-V). D3 is the dftd3 library's, with zero damping for RPBE and Becke–Johnson damping for HSE06. The free adsorbate is in a box, at Γ. The DFT code's cutoffs are the middle of a smooth edge, and its single points have its search for lower electronic states. The slab's runs have no spin, and that with the adsorbate was tested for a magnetic state.", "slab": "The slab was cut from the bulk crystal, with two sheets of tetrahedra. Its lowest layers are held at the bulk's places, and their cut bonds are capped with H. Its top was annealed with the learned potential PET-MAD-S 1.6, and r²SCAN+rVV10 then chose among several forms. Its cell has 64 O, 32 Si and 16 H, and one adsorbate on one side, which is 0.61 per nm².", "search": "The learned potential PET-MAD with D3 and another learned potential proposed poses from 208 starts and 48 further moves. DFT took a few steps in 10 trials, and went on to relax 4. The search was for the whole molecule, and didn't look for its reactions, whose products may lie much lower. Starts were put in contact, so a barrier may lie between the gas and a structure here.", "known_errors": "Against 14 measured energies of small molecules on hydroxylated silica, r²SCAN+rVV10 failed our check. It missed them by 0.51 eV on average (95% of their mean), mostly binding too strongly, and changes between like cases by 0.30 eV (326%). The other methods' errors in the energies were 83% in rev-vdW-DF2, 78% in RPBE-D3, 101% in HSE06-D3 and 93% in ωB97M-V. All but one of those cases set a powder against the best site of a small patch of glass, which has deep hollows and strained Si. They leave out additions across a Si–O bond, by a rule made after the first results. On quartz, the one crystal, r²SCAN+rVV10's error was 5%. None of those adsorbates had Cl or Si. In 76 adsorptions of molecules on silicon and, less often, its oxide and nitride, mostly weak ones, the mean differences from our values corrected to CCSD(T) were 8% (0.05 eV) for r²SCAN+rVV10, 10% for rev-vdW-DF2, 12% for ωB97M-V, 15% for RPBE-D3 and 17% for HSE06-D3. In 70 random cases, two searches that were at least as thorough as this one differed by over 0.05 eV in five (by up to 1.2 eV, or about 50%), and in a sixth only one of them found a minimum with the molecule whole. So a lower structure is missed in a few per cent or more. In 25 cases, 1.3 to 2 times the area moved the energy by 0.02 eV on average (1%), and 0.19 at most. In 27 cases on nine crystalline faces, a slab half as thick again moved it by 0.01 eV on average (1%) and 0.08 at most, but on rutile TiO₂(110) the thickness moved it by up to 0.3 eV (12%).", "adsorption_energy_eV": {"r²SCAN+rVV10": -0.42, "rev-vdW-DF2": -0.38, "RPBE-D3": -0.38, "HSE06-D3": -0.54, "ωB97M-V": -0.46}, "agreement": "The 5 functionals agree on the sign. They span 0.16 eV, or 38% of r²SCAN+rVV10's value.", "in_r²SCAN+rVV10": {"geometry": {"about": "A bond here is a distance within 0.4 Å of the sum of two covalent radii, or 0.3 Å with H.", "binding": "No atom of it is within bonding distance of the surface. It accepts 1 hydrogen bond.", "hydrogen_bonds_ang": [{"surface O–H···Cl": 2.45}], "height_of_its_lowest_Si_over_the_outermost_O_ang": 1.46, "its_most_changed_bonds_free_and_adsorbed_ang": {"Si–Cl": [[2.03, 2.053], [2.03, 2.027], [2.03, 2.028]], "Si–H": [[1.466, 1.46]]}, "largest_move_in_the_slab_but_for_H_ang": {"O": 0.16}, "shortest_distance_to_its_periodic_images_ang": 9.84}, "parts_of_the_energy_eV": {"straining_the_slab": 0.04, "straining_the_adsorbate": 0.01, "joining_the_two_in_those_shapes": -0.47}, "rVV10's_term_within_the_whole_eV": -0.25, "bader_charges_e": {"net_on_the_adsorbate's_atoms": 0.02, "at_its_closest_bonds_before_and_after": {"surface H (which had bonds to 1 O)": [0.62, 0.62], "adsorbate Cl (which had bonds to 1 Si)": [-0.77, -0.77]}}, "dipole_of_the_free_adsorbate_debye": 0.76, "shift_of_the_vacuum_level_on_adsorption_eV": 0.0, "vibrations": {"about": "Harmonic and unscaled. The slab is fixed. Modes against the surface are rough, and those under 100 cm⁻¹ aren't listed.", "free_per_cm": [2303, 805, 803, 595, 593, 489, 250, 173, 173], "adsorbed_per_cm": [2352, 820, 794, 598, 571, 482, 249, 177, 175], "change_of_zero_point_energy_on_adsorption_eV": 0.02}, "other_relaxed_structures": [{"binding": "No atom of it is within bonding distance of the surface, and it has no ordinary hydrogen bond.", "energy_from_the_same_zero_eV": -0.41}], "structure": {"about": "In Å, from the slab's nearest atom, with z along the outward normal.", "cell_ang": [[12.857, 0.0, 0.0], [-2.052, 12.692, 0.0], [0.0, 0.0, 29.0]], "adsorbate": ["Si 3.14 1.14 0.89", "H 3.34 0.82 -0.52", "Cl 4.87 0.97 1.92", "Cl 1.80 -0.22 1.65", "Cl 2.36 3.00 1.11"], "nearest_atoms_of_the_slab": ["H 0.00 0.00 0.00", "O 3.48 2.18 -2.66", "O 4.69 -1.17 -1.91", "O 0.97 2.03 -1.91", "O 5.22 3.18 -0.90", "O 2.10 -1.28 -2.35", "Si 5.03 2.55 -2.39", "O 5.86 1.17 -2.51", "Si 3.41 -2.16 -2.00", "Si 2.01 2.80 -2.88", "O -0.68 0.42 -0.53", "H 6.12 3.14 -0.54", "Si 5.74 -0.40 -2.87", "O 3.07 -2.86 -0.58", "H 2.43 6.35 -0.57", "H 0.69 -3.13 -0.52", "O 2.14 4.37 -2.52"]}}, "orbital_levels_from_the_vacuum_eV": {"about": "A thin slab's edges differ from a thick crystal's, and may be those of either face. An empty level within 1.2 eV of the vacuum is left out.", "r²SCAN+rVV10": {"clean_slab_over_the_whole_zone": {"highest_filled": -8.31, "lowest_empty": -1.59}, "free_adsorbate": {"highest_filled": -8.33}, "with_the_adsorbate_on_the_mesh": {"highest_filled": -8.23, "lowest_empty": -1.57, "shares_of_those_on_the_adsorbate": [0.01, 0.05]}}, "HSE06": {"clean_slab_over_the_whole_zone": {"highest_filled": -9.17, "lowest_empty": -1.4}, "free_adsorbate": {"highest_filled": -9.01}, "with_the_adsorbate_on_the_mesh": {"highest_filled": -9.09, "lowest_empty": -1.4, "shares_of_those_on_the_adsorbate": [0.87, 0.11]}}}, "runs_below": "They are those on the slab with its adsorbate, and any that ran out of memory. The references' had like inputs, and are left out with their warnings. The first steps were stopped after six on purpose, which the DFT code can call a failure.", "run_times": ["relaxations with a learned potential, and not DFT (117 atoms): 9 s on one shared H100.", "search for poses with the learned potential PET-MAD-S 1.6.0 and D3 (117 atoms): 1,493 s on 16 vCPUs (AMD EPYC).", "r²SCAN+rVV10 first steps from several poses in the DFT code, 3 runs (117 atoms): 172 to 293 s each on 8 vCPUs (AMD EPYC).", "r²SCAN+rVV10 relaxation, 4 runs (117 atoms): 129 to 252 s each on 8 vCPUs (AMD EPYC).", "r²SCAN+rVV10 forces at displaced structures, for vibrations, in the DFT code (117 atoms): 1,249 s on 8 vCPUs (AMD EPYC).", "r²SCAN+rVV10 single point, 2 runs (117 atoms): 149 to 227 s each on 8 vCPUs (AMD EPYC, Intel Xeon).", "rev-vdW-DF2 and RPBE single points (117 atoms): 38 s on 8 vCPUs (AMD EPYC).", "HSE06 single point (117 atoms): 19 s on one H200.", "ωB97M-V single point (117 atoms): 21 s on one H200."]}